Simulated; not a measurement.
{"formula": "Sc4Pd2ZnAl", "space_group": "R-3m", "property": "orbital make-up of the electronic states", "method": {"name": "r²SCAN, with Löwdin's projections of the states", "program": "our DFT code", "known_error": "In our tests on 61 crystals, our DFT code and VASP agreed within 0.05 eV on a centre and 1 point on a share nine times in ten, but another choice of orbitals often changes a share by 10 to 60% of itself, and typically moves a centre by 0.1 eV, or by 0.3 for an early metal's d and 0.7 for a metal's p."}, "notes": ["Our DFT code projects the states on free atoms' orbitals, made orthogonal by Löwdin's method, and our own script averages over energy, so counts and shares are approximate.", "A shell's centre is the mean energy of the middle 80% of its filled states, over all its element's atoms, and its marks are the means around their 10% and 90% points. Its count includes its share of the bonds, so a formally empty shell has one too.", "In our tests against measurement (in arXiv:1505.05245 and arXiv:2007.11150), r²SCAN put the d states of Zn and Cd 1.6 to 3.2 eV too high.", "Energies are from the Fermi level, and states are counted down to −12 eV, or −17 for Sc 3d, Zn 3d and Al 3p. A shell may have gaps between its marks, so its centre is a mean and needn't be a level. Weight in a distant band can pull a mark far out, and the centre too.", "Densities of states are of both spins, and are converged to about 5%, except beside narrow peaks and in dips. Those at the Fermi level are averaged over about 0.1 eV, so beside a steep edge they take in its tail.", "The rest of the states lies in shells that aren't named, such as most elements' outer s, or in no orbital, as between the atoms. Most metals' empty p shells aren't projected on, so their neighbours' counts and shares take in part of that weight.", "The d shell of Sc is wide enough to take in part of the neighbours' states, so its weight in the filled states and at the Fermi level can be too high."], "structure": {"cell": {"a": 4.71, "c": 23.093}, "sites": [["Sc", "6c", 0, 0, 0.1225], ["Sc", "6c", 0, 0, 0.373], ["Pd", "6c", 0, 0, 0.245], ["Zn", "3a", 0, 0, 0], ["Al", "3b", 0, 0, 0.5]], "relaxed_in": "r²SCAN", "starting_structure": "a calculated one from the Alexandria database"}, "values": {"filled_shells": {"Sc 3d": {"electrons_per_atom": 1.9, "centre_eV": -1.99, "lower_mark_eV": -4.5, "upper_mark_eV": -0.3}, "Pd 4d": {"electrons_per_atom": 9.2, "centre_eV": -3.59, "lower_mark_eV": -4.1, "upper_mark_eV": -2.6}, "Zn 3d": {"electrons_per_atom": 9.9, "centre_eV": -7.45, "lower_mark_eV": -7.5, "upper_mark_eV": -7.4}, "Al 3p": {"electrons_per_atom": 2.7, "centre_eV": -2.29, "lower_mark_eV": -4.4, "upper_mark_eV": -0.6}}, "states_at_the_fermi_level_per_eV_per_atom": 0.61, "mean_states_per_eV_per_atom_in_ranges_from_the_fermi_level": {"−1.5 to 0 eV": 0.6, "−0.3 to 0 eV": 0.59, "0 to 0.3 eV": 0.64, "0 to 1.5 eV": 1.02}, "shares_at_the_fermi_level_percent": {"Sc 3d": 58, "Pd 4d": 10, "Al 3p": 8, "the rest": 24}, "states_at_the_fermi_level_per_eV_per_atom_of_its_element": {"Sc 3d": 0.71, "Pd 4d": 0.25, "Zn 3d": 0.009, "Al 3p": 0.41}}, "ground_state": {"method": "r²SCAN", "program": "our DFT code", "energy_above_hull_meV_per_atom": 37, "magnetic_order": "none"}, "notes_on_the_results": {"notes": ["Within 1.5 eV of the Fermi level the density of states, per eV and atom and averaged over about 0.1 eV, is highest (1.70) at +0.65 eV. It stays above half of that from +0.38 to +0.83 eV. Within 1.5 eV of the Fermi level it is lowest (0.44) at −0.40 eV."]}, "run_times": {"this_property": ["Our DFT code, r²SCAN single point with density of states (8 atoms, 9×9×9 k-mesh, 16×16×16 k-mesh for the density of states): 25 s on 16 vCPUs (AMD EPYC)."]}}